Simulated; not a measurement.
{"formula": "Sc5Mg2RhPt2", "space_group": "P4/mbm", "property": "relaxed structure and formation energy", "method": {"name": "r²SCAN", "program": "dft", "known_error": "On alloys and other crystals with few anions or none in our tests, it missed measured formation enthalpies by 0.05 eV per atom and volumes by 1.5% on average. Its competing phases and elements may have used any of our builds. Put on one zero, their energies agreed within 0.13 meV per atom in nine of ten, but about one magnetic run in fifty ended in another state."}, "notes": ["A learned potential took the relaxation's first steps, and DFT finished it. No distortion of lower symmetry was looked for, except any that an order of spins or orbitals brings, so the crystal may be unstable against one.", "The values with spin–orbit coupling rest on a further run, with no atom moved. All the others leave it out.", "The hull is built from a list of measured and predicted phases of these elements, in the same method. Most of those were relaxed by a learned potential and then loosely by DFT, which in a few left the potential's cell as it was.", "In our tests the cohesive energies of 22 transition metals missed by 0.4 eV per atom on average, and a compound carries its elements' errors in proportion.", "The states at the Fermi level are averaged over about 0.1 eV.", "A label such as Sc1 counts that element's sites, in the structure's order.", "The formation energy is relative to hcp Sc (ferromagnetic in r²SCAN, unlike the real metal; the moments lower that metal by about 40 meV per Sc atom), hcp Mg, fcc Rh and fcc Pt.", "Our list of phases has no other structure of this formula, so none was compared."], "structure": {"cell": {"a": 11.14, "c": 3.332}, "sites": [["Sc", "2c", 0, 0.5, 0.5], ["Sc", "8j", 0.0648, 0.1912, 0.5], ["Mg", "4g", 0.1763, 0.6763, 0], ["Rh", "2a", 0, 0, 0], ["Pt", "4g", 0.3652, 0.8652, 0]], "relaxed_in": "r²SCAN", "before_relaxation": {"source": "a calculated one from the Alexandria database", "space_group": "P4/mbm", "cell": {"a": 11.144, "c": 3.362}, "sites": [["Sc", "2c", 0, 0.5, 0.5], ["Sc", "8j", 0.0648, 0.1904, 0.5], ["Mg", "4g", 0.1761, 0.6761, 0], ["Rh", "2a", 0, 0, 0], ["Pt", "4g", 0.3648, 0.8648, 0]]}}, "values": {"formation_energy_eV_per_atom": -0.782, "energy_above_hull_meV_per_atom": 62, "cohesive_energy_eV_per_atom": 4.82, "band_gap_eV": 0.0, "states_at_fermi_level_per_eV_per_atom": 0.69, "unenhanced_sommerfeld_coefficient_mJ_per_K2_per_mol_of_atoms": 1.63, "density_g_per_cm3": 6.16, "volume_Å3_per_atom": 20.67, "magnetic_order": "none", "formation_energy_with_spin_orbit_eV_per_atom": -0.773, "band_gap_with_spin_orbit_eV": 0.0, "states_at_fermi_level_with_spin_orbit_per_eV_per_atom": 0.7, "dimensions_of_bonding": 3, "is_polar": false, "nearest_neighbours_Å": {"Sc–Pt": 2.67, "Sc–Rh": 2.8, "Mg–Pt": 2.98}, "neighbours": {"Sc1": "4 Pt at 2.70 Å, 4 Mg at 3.24 Å and 6 Sc (2 at 3.33 and 4 at 3.51 Å)", "Sc2": "2 Pt at 2.67 Å, 2 Rh at 2.80 Å, 5 Sc (2 at 3.18, 2 at 3.33 and 1 at 3.51 Å) and 4 Mg (2 at 3.33 and 2 at 3.49 Å)", "Mg": "3 Pt (1 at 2.98 and 2 at 3.50 Å), 10 Sc (2 at 3.24, 4 at 3.33 and 4 at 3.49 Å) and 2 Mg at 3.33 Å", "Rh": "8 Sc at 2.80 Å [cube]", "Pt": "6 Sc (4 at 2.67 and 2 at 2.70 Å), 3 Mg (1 at 2.98 and 2 at 3.50 Å) and 2 Pt at 3.33 Å"}, "shortest_distances_of_other_pairs_Å": {"Rh–Rh": 3.33}, "lowest_mixture_of_other_formulas": [{"formula": "Sc2Pt", "space_group": "Pnma", "share_of_atoms": 0.6, "formation_energy_eV_per_atom": -1.047, "structure_is_from": "the Materials Project"}, {"formula": "ScRh", "space_group": "Pm-3m", "share_of_atoms": 0.2, "formation_energy_eV_per_atom": -1.075, "structure_is_from": "the Materials Project"}, {"formula": "Mg", "share_of_atoms": 0.2}], "energy_above_that_mixture_meV_per_atom": 62}, "notes_on_the_results": {"notes": ["No lower state came from starting with parallel spins."]}, "run_times": {"relaxation_and_ground_state": ["The learned potential PET-MAD, first guess at the structure, which DFT may not use (20 atoms): 13 s on 4 vCPUs (Intel Xeon).", "r²SCAN single point, 2 runs (20 atoms): 17 s (108 k-points, light settings) and 28 s (20 k-points, spin-polarised) on 4 vCPUs (Intel Xeon).", "r²SCAN single point, 3 runs (20 atoms): from 14 s (256 k-points) to 23 s (108 k-points, spin-polarised, light settings) on 16 vCPUs (Intel Xeon), summing to 54 s.", "r²SCAN relaxation (20 atoms, 108 k-points, 5 steps): 18 s on 16 vCPUs (Intel Xeon).", "r²SCAN single point with band energies (20 atoms, 108 k-points, bands at 84 k-points): 33 s on 16 vCPUs (Intel Xeon).", "r²SCAN single point with density of states (20 atoms, 81 k-points, 648-point k-mesh for the density of states): 19 s on 16 vCPUs (Intel Xeon).", "r²SCAN+SOC single point with density of states (20 atoms, 81 k-points, 648-point k-mesh for the density of states): 87 s on 16 vCPUs (Intel Xeon).", "Together these used 60 vCPU-minutes."]}}